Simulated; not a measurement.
{"formula": "Sr6PN2I3", "space_group": "C2/m", "property": "orbital make-up of the electronic states", "method": {"name": "r²SCAN+rVV10, with Löwdin's projections of the states", "program": "our DFT code", "known_error": "In our tests on 61 crystals, our DFT code and VASP agreed within 0.05 eV on a centre and 1 point on a share nine times in ten, but another choice of orbitals often changes a share by 10 to 60% of itself, and typically moves a centre by 0.1 eV, or by 0.3 for an early metal's d and 0.7 for a metal's p."}, "notes": ["Our DFT code projects the states on free atoms' orbitals, made orthogonal by Löwdin's method, and our own script averages over energy, so counts and shares are approximate.", "A shell's centre is the mean energy of the middle 80% of its filled states, over all its element's atoms, and its marks are the means around their 10% and 90% points. Its count includes its share of the bonds, so a formally empty shell has one too.", "What a shell has below the lowest energy that is counted, as in the 2s bands of N, O and F, is left out, so its count can be short.", "Energies are from the valence-band top, and states are counted down to −12 eV. A shell may have gaps between its marks, so its centre is a mean and needn't be a level. Weight in a distant band can pull a mark far out, and the centre too.", "The shares of the highest filled and the lowest empty state are means over any states that are degenerate with them. Those within 0.3 eV can differ, since a flatter band nearby can outweigh that state.", "The rest of the states lies in shells that aren't named, such as most elements' outer s, or in no orbital, as between the atoms. Most metals' empty p shells aren't projected on, so their neighbours' counts and shares take in part of that weight.", "The empty d shell of Sr is projected on for the shares, and not for the counts.", "The d shell of Sr is wide enough to take in part of the neighbours' states, so its weight in the filled states can be too high.", "These states are calculated without spin–orbit coupling, which would split I 5p.", "The remaining notes are on the crystal's structure and ground state.", "The gap in r²SCAN+rVV10 is typically 20 to 30% too narrow, by our tests."], "values": {"filled_shells": {"P 3p": {"electrons_per_atom": 5.0, "centre_eV": -0.51, "lower_mark_eV": -1.0, "upper_mark_eV": -0.1}, "N 2p": {"electrons_per_atom": 4.8, "centre_eV": -0.38, "lower_mark_eV": -0.9, "upper_mark_eV": -0.1}, "I 5p": {"electrons_per_atom": 5.7, "centre_eV": -3.43, "lower_mark_eV": -4.3, "upper_mark_eV": -2.3}}, "shares_within_0.3_eV_of_the_valence_band_top_percent": {"N 2p": 52, "P 3p": 22, "Sr 4d": 20, "I 5p": 1, "the rest": 4}, "shares_within_0.3_eV_of_the_conduction_band_bottom_percent": {"Sr 4d": 91, "N 2p": 1, "I 5p": 1, "the rest": 7}, "shares_of_the_highest_filled_state_percent": {"N 2p": 49, "P 3p": 28, "Sr 4d": 17, "I 5p": 2, "the rest": 4}, "shares_of_the_lowest_empty_state_percent": {"Sr 4d": 92, "the rest": 7}}, "structure": {"cell": {"a": 7.193, "b": 12.456, "c": 8.121, "beta": 107.21}, "sites": [["Sr", "4i", 0.3048, 0, 0.8237], ["Sr", "8j", 0.2412, 0.1821, 0.178], ["P", "2a", 0, 0, 0], ["N", "4g", 0, 0.3332, 0], ["I", "2d", 0, 0.5, 0.5], ["I", "4h", 0, 0.1613, 0.5]], "relaxed_in": "r²SCAN+rVV10", "starting_structure": "a calculated one from the Alexandria database"}, "ground_state": {"method": "r²SCAN+rVV10", "program": "our DFT code", "energy_above_hull_meV_per_atom": 22, "magnetic_order": "none"}, "run_times": {"this_property": ["Our DFT code, r²SCAN+rVV10 single point with density of states, 2 runs (12 atoms, 4×4×4 k-mesh, 567-point k-mesh for the density of states): 49 to 80 s each on 16 vCPUs (Intel Xeon).", "Of these, the runs added for the analysis of the shells (methods run: r²SCAN+rVV10) used 21 vCPU-minutes.", "Of these, the runs added for the analysis of the band edges (methods run: r²SCAN+rVV10) used 13 vCPU-minutes.", "A calculation may also rest on runs that weren't added for it."]}}